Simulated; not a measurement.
{"formula": "Sr2CuO2Br2", "space_group": "I4/mmm", "property": "relaxed structure and ground state", "method": {"name": "r²SCAN+rVV10", "program": "dft", "in_general": "The crystal is relaxed with density functional theory in a plane-wave PAW code, using r²SCAN+rVV10, with spin. That is r²SCAN, a meta-GGA functional, with the nonlocal rVV10 term for dispersion forces. DFT starts from a learned potential's guess (PET-MAD or PET-OMat) where that lies near the starting structure, and from the starting structure too where the guess goes far. A few collinear magnetic orders are tried wherever a moment survives, and the relaxation keeps the starting symmetry unless such an order lowers it. All this is at 0 K, for perfectly ordered crystals, without zero-point energy, spin–orbit coupling or a Hubbard U."}, "values": {"volume_Å3_per_atom": 19.42, "density_g_per_cm3": 5.26, "formation_energy_eV_per_atom": -2.233, "cohesive_energy_eV_per_atom": 4.62, "band_gap_eV": 0.57, "least_direct_gap_eV": 1.15, "magnetic_order": "antiferromagnetic", "net_spin_moment_μB_per_formula_unit": 0.0, "largest_atomic_spin_moment_μB": 0.5}, "structure": {"cell": {"a": 3.97, "c": 17.254}, "sites": [["Sr", "4e", 0, 0, 0.4034], ["Cu", "2a", 0, 0, 0], ["O", "4c", 0, 0.5, 0], ["Br", "4e", 0, 0, 0.1776]], "relaxed_in": "r²SCAN+rVV10", "starting_structure": "a calculated one from the Materials Project", "before_relaxation": {"space_group": "I4/mmm", "cell": {"a": 3.994, "c": 18.932}, "sites": [["Sr", "4e", 0, 0, 0.4101], ["Cu", "2a", 0, 0, 0], ["O", "4c", 0, 0.5, 0], ["Br", "4e", 0, 0, 0.1679]]}}, "notes_on_the_results": {"notes": ["Relaxed Sr₂CuO₂Br₂: space group I4/mmm, 7 atoms in the primitive cell, 19.42 Å³ per atom, 5.26 g/cm³", "Neighbours: Sr has 4 O at 2.59 Å, 5 Br (4 at 3.14 and 1 at 3.90 Å), 4 Cu at 3.26 Å and 1 Sr at 3.33 Å. Cu has 4 O at 1.98 Å and 2 Br at 3.06 Å [CuO₄Br₂ octahedron, uneven bonds]. O has 2 Cu at 1.98 Å (180° apart) and 4 Sr at 2.59 Å. Br has 1 Cu at 3.06 Å and 5 Sr (4 at 3.14 and 1 at 3.90 Å). The shortest Cu–Cu distance is 3.97 Å.", "The strongest bonds, judged by their lengths, form layers, and the shortest contact between those is Br–Br at 3.76 Å.", "Formation energy: −2.233 eV per atom, from fcc Sr (space group Fm-3m, ferromagnetic in r²SCAN+rVV10, unlike the real metal; the moments lower it by about 8 meV per atom), fcc Cu (space group Fm-3m), O₂ molecules and solid Br₂ (space group Cmce).", "Magnetism: antiferromagnetic, with no net moment. Spins are opposed in all of the Cu–Cu pairs at 3.97 Å and in none at 5.61 Å. The spins form alternating (110) layers, 2.8 Å apart. The pairs that O bridges at over 140° are Cu–O–Cu at 3.97 Å (180°), all opposed. The moments within atomic spheres, whose radii are about 0.4 of each atom's shortest bond and so grow with it, are Cu ±0.50 μB.", "This is the lowest state found from 11 collinear starts. On the structure relaxed from parallel spins, rougher runs with fewer k-points give the states these energies in meV per Cu, by the share of Cu–Cu pairs that are opposed: this order (all at 3.96 Å and half at 9.09 Å), −79; none at 3.96 Å and all at 9.09 Å (0.2 μB on Cu), −0.1; parallel (0.1 μB on Cu), 0; no moments, +10.8. With each relaxed and with the full k-points, this state lies 79 meV per Cu below the state without moments. In the list, the states at −0.1, 0 and +10.8 are metals.", "Band gap (r²SCAN+rVV10): 0.57 eV, indirect. The least direct gap is 1.15 eV. That is in the zone of the magnetic cell, which is twice as large as the crystal's primitive cell and folds its bands."]}, "run_times": {"this_calculation": ["r²SCAN+rVV10 single point, 12 runs: from 5 s (7 atoms, 128 k-points, light settings) to 78 s (7 atoms, 200 k-points, spin-polarised, light settings) on 4 vCPUs (AMD EPYC), summing to 6.5 min.", "r²SCAN+rVV10 single point, 2 runs (14 atoms, 100 k-points, spin-polarised, light settings): 20 to 64 s each on 16 vCPUs (AMD EPYC).", "r²SCAN+rVV10 relaxation, 10 runs (spin-polarised): from 36 s (7 atoms, 400 k-points, 10 steps) to 2.5 min (7 atoms, 400 k-points, 7 steps) on 16 vCPUs, summing to 13 min.", "r²SCAN+rVV10 relaxation, with its SCF unconverged, 2 runs (7 atoms, 400 k-points, spin-polarised): 53 to 65 s each on 16 vCPUs.", "r²SCAN+rVV10 single point with band energies, 2 runs (14 atoms, 189 k-points, spin-polarised): 23 s (bands at 40 k-points) and 25 s (bands at 101 k-points) on 16 vCPUs (AMD EPYC).", "Together these used 5.0 vCPU-hours."]}}